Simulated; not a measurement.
{"step": "Pt(PF3)4* → Pt(PF3)3* + PF3*", "face": "Pt(111)", "about": "Part of a network of reactions for the thermal atomic layer deposition of Pt on itself. The slab was cut from the crystal at rev-vdW-DF2's lattice (a = 3.954 Å), and is 6.8 Å thick, with its lowest 50% of atoms held. In rev-vdW-DF2's tests of this slab with Cl, CO and an adatom, a finer k-mesh than the energies' moved an energy of adsorption by up to 0.02 eV (1.5%), a wider cell (where the site was the same) by 0.03 eV (1.7%), and more held layers by 0.04 eV (2.7%), where the percentages are of those energies' mean size.", "method": "Plane-wave PAW DFT in our DFT code. rev-vdW-DF2 made the structures and vibrations, from starts that learned potentials proposed, and r²SCAN+rVV10, optB88-vdW and RPBE are single points on those structures. optB88-vdW is close kin to rev-vdW-DF2, so their agreement shows little, and RPBE has no dispersion, so it binds large fragments too weakly. A star marks what is adsorbed. Each fragment is alone in its cell on a clean face, where a film that grows is crowded and rough. Energies are electronic, with no zero-point energy unless they say so. The slab is Pt100, with its lowest 50 atoms held, in a cell of 1.69 nm² by 25 Å, with a dipole correction. Its k-mesh is 2×2 shifted for structures and 2×2 shifted for energies, which are extrapolated from a Gaussian smearing of 0.2 eV. Each energy had a search for lower electronic states. rev-vdW-DF2's also tested for a magnet, and the other methods have spin only where it found one. Wavenumbers are with the slab held still, so by the reduced mass the stretch of a bond to one of its atoms is too low, by up to about half where that atom is much the lighter. Reactants and products are each at their lowest found, and apart, from runs that aren't among those timed here. For a metal complex that any cycle doses, a whole silane, H2, O2, O3 and N2O, that is only among the forms in which it lands from the gas. Free molecules and solids were relaxed in rev-vdW-DF2 too, in cells and meshes of their own, and each method has one cutoff for them and the slab. Atoms count as bonded within 1.22 times the sum of their covalent radii plus 0.1 Å, and hollows of different stacking aren't told apart.", "search": "The learned potential PET-MAD began 18 scans and 40 guesses with the bonds half made, and refined the lowest, which it also tried at 24 other places. Another learned potential climbed from 32 copies of the lowest tops. DFT tried 1 of the lowest paths, and a lower one may exist. Moves between sites and conformers are taken to be faster than the step. One calculator jumped between all these structures, which is the likely cause of any warning on its trajectory's energy.", "known_errors": ["Against 15 barriers of small molecules on Ru, Rh, Ir and NiAl, derived from measurements (three are those of functionals that match molecular beams, one of them RPBE), the mean absolute error was 0.41 eV (46% of the mean size) in rev-vdW-DF2, 0.50 (55%) in r²SCAN+rVV10, 0.35 (39%) in optB88-vdW and 0.16 (18%) in RPBE. On average rev-vdW-DF2 put the 7 from the gas 0.56 eV (77%) too low, the 5 splittings on the surface 0.29 eV (31%) too low and the 3 recombinations 0.28 eV (22%) too high. In rev-vdW-DF2, 29 differences between them of over 0.2 eV (0.87 on average) were 58% off, and 86% had the right sign. So rev-vdW-DF2 missed our pass mark (0.2 eV and 25%, with differences under 50% off and 85% right in sign). RPBE met it. Trends between faces are barely tested. No measured case had a halogen, a precursor or a large ligand, or was on Mo or a silicide.", "In all 26 whole reactions that were checked against tabulated enthalpies (of metal halides, carbonyls and RuO₄), all four methods put the way from the gaseous precursor to the film too far uphill, by a mean 1.6 to 1.9 eV a molecule (47% to 57% of the mean size). Their spread doesn't show this error, and how it's shared among the steps is unknown.", "A random 162 steps were searched again on PET-MAD alone, about three times as hard and from another seed. In rev-vdW-DF2 its top was over 0.1 eV lower (about 14% of a typical barrier) in 24, and that much higher in 11. Only 10 of the lower ones were converged saddles that lead to the products, and those were at most 0.5 eV lower.", "As a test of the program alone, VASP made r²SCAN+rVV10 single points on the same structures for 1099 steps of smaller fragments without spin. Its barriers differed from our DFT code's by a mean 0.004 eV (0.6% of their mean size), and by at most 0.03."], "outcome": "On the lowest proposed path DFT found no saddle, and its start relaxed straight to the products. The top is no stationary point: DFT relaxed it with its reacting coordinates held where PET-MAD's path was highest, and with springs on any other bond within the adsorbate that was about to part. Its distances from the slab were held too, as a first relaxation slid away from that point or was otherwise unsound.", "reaction_energy_eV": {"rev-vdW-DF2": -2.64, "r²SCAN+rVV10": -3.18, "optB88-vdW": -2.51, "RPBE": -1.36, "range": "1.82 eV, 75% of their mean size (0.67 eV without RPBE)", "signs": "agree"}, "in_rev-vdW-DF2": {"apart": {"Pt(PF3)4*": "no bond to the slab", "Pt(PF3)3*": "Pt to 3 Pt", "PF3*": "P to 1 Pt"}, "along_the_path": {"top": {"eV_against_the_top_on_the_structures_mesh": 0.0, "parting_Pt1–P3_Å": 2.46, "bonded": "Pt to 3 Pt; P to 1 Pt (×3)"}, "after": {"eV_against_the_top_on_the_structures_mesh": -1.33, "parting_Pt1–P3_Å": 3.82, "bonded": "Pt to 3 Pt; P to 3 Pt; P to 1 Pt (×2)"}}, "at_the_top": {"bonds_to_the_slab_Å": {"Pt1–Pt(s)": [2.85, 2.89, 2.89], "P3–Pt(s)": [2.34], "P11–Pt(s)": [2.35], "P15–Pt(s)": [2.34]}, "own_bonds_Å": {"Pt1–P3": 2.46, "F2–P3": 1.61, "P3–F4": 1.62, "P3–F5": 1.59, "Pt1–P7": 2.26, "F6–P7": 1.56, "P7–F8": 1.56, "P7–F9": 1.55, "Pt1–P11": 2.47, "F10–P11": 1.6, "P11–F12": 1.6, "P11–F13": 1.62, "Pt1–P15": 2.41, "F14–P15": 1.62, "P15–F16": 1.59, "P15–F17": 1.61}, "bader_charge_e": 0.12, "bader_charges_e": {"Pt1": -0.22, "F2": -0.79, "P3": 2.37, "F4": -0.78, "F5": -0.8, "F6": -0.78, "P7": 2.67, "F8": -0.78, "F9": -0.78, "F10": -0.79, "P11": 2.36, "F12": -0.79, "F13": -0.78, "F14": -0.78, "P15": 2.38, "F16": -0.8, "F17": -0.79}, "work_function_eV": {"clean": 5.94, "with_it": 5.85}, "d_band_centre_of_the_bonded_atoms_when_clean_eV": -2.17, "largest_move_of_a_slab_atom_Å": 0.4, "wavenumbers_cm-1": "40i 29i 25i 30 37 39 52 54 70 75 86 119 127 137 151 171 172 176 185 191 194 197 201 202 223 228 243 307 309 314 367 370 407 411 412 489 501 505 517 678 683 699 722 724 738 768 773 781 865 898 899", "structure_Å": "Pt1 0.00 0.00 2.67; F2 -3.66 0.98 2.52; P3 -2.09 1.31 2.61; F4 -2.24 1.28 4.22; F5 -2.06 2.90 2.63; F6 -1.24 -0.68 5.66; P7 -0.03 -0.02 4.92; F8 0.00 1.36 5.65; F9 1.14 -0.74 5.66; F10 -1.25 -3.51 2.53; P11 -0.04 -2.47 2.61; F12 1.24 -3.42 2.59; F13 -0.10 -2.59 4.23; F14 2.25 1.16 4.21; P15 2.04 1.27 2.61; F16 1.97 2.86 2.68; F17 3.63 1.02 2.48; Pt(s) -0.03 -1.76 0.37; Pt(s) -1.54 0.87 0.38; Pt(s) 1.48 0.85 0.38"}}, "notes": ["Pt(PF3)4* is taken as it lands from the gas, with no full bond from its Pt to the slab. A form with one may be much lower, and may be the one in which it lands on another face.", "Whatever has over nine atoms other than H is in a wider cell than the rest. Each energy is taken against its own cell's clean slab.", "In RPBE the reactant lies above the free molecule at this structure, so that method's rates here mean little.", "In rev-vdW-DF2, r²SCAN+rVV10, optB88-vdW the top lies below the reactants or the products, so the barrier is at least the rise to the higher of those."], "run_times": ["a search for a fragment's poses with the learned potential PET-MAD (117 atoms): 1,447 s on 16 vCPUs (Intel Xeon).", "a search for a step's saddles with the learned potential PET-MAD (117 atoms): 5,778 s on 16 vCPUs (Intel Xeon).", "rev-vdW-DF2 search for a saddle and its ends in our DFT code, with the learned potential PET-MAD choosing the steps (117 atoms): 2,749 s on 16 vCPUs (Intel Xeon).", "rev-vdW-DF2 relaxation of a slab in our DFT code (100 atoms): 124 s on 16 vCPUs (Intel Xeon).", "rev-vdW-DF2 single point on a slab in our DFT code, with a search for lower electronic states, 3 runs (100 to 117 atoms): 39 to 919 s each on 16 vCPUs (AMD EPYC, Intel Xeon).", "r²SCAN+rVV10 single point on a slab in our DFT code, with a search for lower electronic states, 2 runs (100 to 117 atoms): 258 to 633 s each on 16 vCPUs (AMD EPYC, Intel Xeon).", "optB88-vdW single point on a slab in our DFT code, with a search for lower electronic states, 2 runs (100 to 117 atoms): 73 to 83 s each on 16 vCPUs (AMD EPYC).", "RPBE single point on a slab in our DFT code, with a search for lower electronic states, 2 runs (100 to 117 atoms): 77 to 174 s each on 16 vCPUs (AMD EPYC, Intel Xeon).", "searches for saddles and their ends with a learned potential, and not DFT (117 atoms): 60 s on one shared H100.", "rev-vdW-DF2 relaxation of a held top in our DFT code, with the learned potential PET-MAD choosing the steps (117 atoms): 181 s on 16 vCPUs (AMD EPYC).", "rev-vdW-DF2 force constants of an adsorbate by finite differences in our DFT code, 3 runs (117 atoms): 1,134 to 1,507 s each on 16 vCPUs (AMD EPYC)."]}